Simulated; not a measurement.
{"formula": "BaMg2InSi", "space_group": "I4mm", "property": "orbital make-up of the electronic states", "method": {"name": "r²SCAN, with Löwdin's projections of the states", "program": "our DFT code", "known_error": "In our tests on 61 crystals, our DFT code and VASP agreed within 0.05 eV on a centre and 1 point on a share nine times in ten, but another choice of orbitals often changes a share by 10 to 60% of itself, and typically moves a centre by 0.1 eV, or by 0.3 for an early metal's d and 0.7 for a metal's p."}, "notes": ["Our DFT code projects the states on free atoms' orbitals, made orthogonal by Löwdin's method, and our own script averages over energy, so counts and shares are approximate.", "A shell's centre is the mean energy of the middle 80% of its filled states, over all its element's atoms, and its marks are the means around their 10% and 90% points. Its count includes its share of the bonds, so a formally empty shell has one too.", "Energies are from the Fermi level, and states are counted down to −17 eV. A shell may have gaps between its marks, so its centre is a mean and needn't be a level. Weight in a distant band can pull a mark far out, and the centre too.", "Densities of states are of both spins, and are converged to about 5%, except beside narrow peaks and in dips. Those at the Fermi level are averaged over about 0.1 eV, so beside a steep edge they take in its tail.", "The rest of the states lies in shells that aren't named, such as most elements' outer s, or in no orbital, as between the atoms. Most metals' empty p shells aren't projected on, so their neighbours' counts and shares take in part of that weight.", "The empty d shell of Ba is projected on for the shares, and not for the counts.", "The d shell of Ba is wide enough to take in part of the neighbours' states, so its weight at the Fermi level can be too high.", "These states are calculated without spin–orbit coupling, which would split Ba 5p and In 5p."], "values": {"filled_shells": {"Ba 5p": {"electrons_per_atom": 6.0, "centre_eV": -13.82, "lower_mark_eV": -13.9, "upper_mark_eV": -13.4}, "In 5s": {"electrons_per_atom": 1.5, "centre_eV": -5.71, "lower_mark_eV": -7.8, "upper_mark_eV": -2.5}, "In 5p": {"electrons_per_atom": 3.3, "centre_eV": -1.85, "lower_mark_eV": -5.5, "upper_mark_eV": -0.4}, "Si 3p": {"electrons_per_atom": 4.0, "centre_eV": -2.19, "lower_mark_eV": -4.3, "upper_mark_eV": -1.0}}, "states_at_the_fermi_level_per_eV_per_atom": 0.29, "mean_states_per_eV_per_atom_in_ranges_from_the_fermi_level": {"−1.5 to 0 eV": 0.48, "−0.3 to 0 eV": 0.28, "0 to 0.3 eV": 0.31, "0 to 1.5 eV": 0.38}, "shares_at_the_fermi_level_percent": {"In 5p": 47, "Ba 5d": 27, "Si 3p": 12, "In 5s": 1, "the rest": 14}, "states_at_the_fermi_level_per_eV_per_atom_of_its_element": {"Ba 5d": 0.38, "In 5s": 0.016, "In 5p": 0.67, "Si 3p": 0.17}}, "structure": {"cell": {"a": 4.708, "c": 12.08}, "sites": [["Ba", "2a", 0, 0, 0], ["Mg", "4b", 0, 0.5, 0.236], ["In", "2a", 0, 0, 0.3838], ["Si", "2a", 0, 0, 0.6089]], "relaxed_in": "r²SCAN", "starting_structure": "a calculated one from the Open Quantum Materials Database"}, "ground_state": {"method": "r²SCAN", "program": "our DFT code", "energy_above_hull_meV_per_atom": 11, "magnetic_order": "none"}, "notes_on_the_results": {"notes": ["Within 1.5 eV of the Fermi level the density of states, per eV and atom and averaged over about 0.1 eV, is highest (0.99) at −1.40 eV. It stays above half of that from −2.08 to −1.02 eV, which reaches beyond those 1.5 eV. Within 1.5 eV of the Fermi level it is lowest (0.26) at +0.35 eV."]}, "run_times": {"this_property": ["Our DFT code, r²SCAN single point with density of states, 2 runs (5 atoms, 8×8×8 k-mesh, 15×15×15 k-mesh for the density of states): 47 s each on 4 vCPUs (AMD EPYC).", "Of these, the runs added for the analysis of the shells (methods run: r²SCAN) used 3.1 vCPU-minutes.", "Of these, the runs added for the analysis of the Fermi level (methods run: r²SCAN) used 3.1 vCPU-minutes.", "A calculation may also rest on runs that weren't added for it."]}}